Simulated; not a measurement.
{"formula": "Ba3SnP3", "space_group": "P2_1/c", "property": "lattice thermal conductivity", "of": {"temperature_K": 600}, "method": {"name": "the phonons' Boltzmann equation with three-phonon, four-phonon and isotope scattering, and wave-like tunnelling between branches, on forces from r²SCAN+rVV10", "program": "The DFT code, phono3py 4.13 and FourPhonon 1.3, with our own scripts for the force constants", "known_error": "In our test of r²SCAN near 300 K on 7 crystals with such strongly damped phonons, it was typically a factor of 1.4 from the measured value, and mostly too low."}, "notes": ["The crystal is taken as perfectly ordered, and any mixing of its elements on one kind of site, as in a solid solution, would usually lower the conductivity, and greatly if their masses differ widely.", "The conductivity is a mean over directions, for the perfect lattice as it is at 0 K, whether or not that survives to this temperature.", "The force constants were fitted to the forces in 70 randomly displaced supercells, with Born charges found by perturbation theory with r²SCAN.", "The strongest bonds set the cubic forces' share, which says little of a loosely held atom.", "The carriers' medians are weighted by the heat that each mode carries, and that of the free path needn't be the product of the other two. These medians follow whichever modes still carry the heat, so more scattering can raise them.", "Branches are counted from the lowest at each wavevector.", "The phonons' mesh has 175 wavevectors, and a listed mode's share of the heat is that of all its equivalent wavevectors together. The modes nearest Γ also stand for the longer waves that the mesh misses, so their shares, and those of the lowest frequencies, depend on the mesh. The four-phonon rates are sampled at random, so the lifetime and share of a mode that is scattered mostly that way can be far off.", "Tunnelling between branches is in the conductivity, and is left out of the shares of the heat and of the medians.", "An element's sites are numbered in the order in which the structure lists them.", "Wavevectors q are in the reciprocal axes of the conventional cell.", "The values leave out spin–orbit coupling."], "caution": "Some of these results are doubtful; see the notes after them.", "values": {"conductivity_W_per_m_K": 0.47, "conductivity_by_axis_W_per_m_K": {"a": 0.43, "b": 0.43, "c": 0.52}, "principal_conductivities_W_per_m_K": [0.43, 0.43, 0.54], "isotopically_pure_conductivity_W_per_m_K": 0.47, "conductivity_in_100_nm_grains_W_per_m_K": 0.43, "conductivity_by_axis_within_one_100_nm_grain_W_per_m_K": {"a": 0.4, "b": 0.39, "c": 0.48}, "frequency_below_which_heat_is_carried_in_100_nm_grains_cm-1": {"50%": 30, "90%": 101}, "percent_of_heat_by_the_lowest_three_branches_in_100_nm_grains": 66, "lattice_thermal_diffusivity_mm2_per_s": 0.36, "isochoric_heat_capacity_MJ_per_m3_K": 1.3, "heat_carriers": {"median_free_path_nm": 12, "median_speed_km_per_s": 1.9, "median_lifetime_ps": 4.8, "percent_of_heat_capacity_that_carries_half_the_heat": 0.41}, "frequency_below_which_heat_is_carried_cm-1": {"50%": 28, "90%": 92}, "percent_of_heat_by_frequency_cm-1": {"0 to 20": 30, "20 to 40": 43, "40 to 60": 7, "60 to 80": 7, "80 to 100": 4, "100 to 120": 2, "120 to 140": 0, "140 to 160": 0, "160 to 180": 1, "over 180": 5}, "percent_of_heat_by_branch": {"1": 23, "2": 24, "3": 25, "4": 1, "5": 1, "6": 1, "7 to 84": 26}, "modes_that_carry_the_most_heat": [{"branch": 3, "at": "q = (0, 0, 1/7)", "equivalent_wavevectors": 2, "frequency_cm-1": 26, "speed_km_per_s": 4.2, "lifetime_ps": 8.0, "percent_of_heat": 4.8}, {"branch": 3, "at": "q = (0, 1/5, 0)", "equivalent_wavevectors": 2, "frequency_cm-1": 20, "speed_km_per_s": 3.6, "lifetime_ps": 12, "percent_of_heat": 4.7}, {"branch": 3, "at": "q = (0, 1/5, 1/7)", "equivalent_wavevectors": 4, "frequency_cm-1": 31, "speed_km_per_s": 3.7, "lifetime_ps": 4.7, "percent_of_heat": 3.8}, {"branch": 2, "at": "q = (0, 1/5, 1/7)", "equivalent_wavevectors": 4, "frequency_cm-1": 19, "speed_km_per_s": 2.2, "lifetime_ps": 11, "percent_of_heat": 3.1}, {"branch": 3, "at": "q = (1/5, 0, −1/7)", "equivalent_wavevectors": 2, "frequency_cm-1": 29, "speed_km_per_s": 3.5, "lifetime_ps": 5.7, "percent_of_heat": 3.1}, {"branch": 3, "at": "q = (1/5, 0, 0)", "equivalent_wavevectors": 2, "frequency_cm-1": 31, "speed_km_per_s": 3.5, "lifetime_ps": 5.5, "percent_of_heat": 2.9}, {"branch": 1, "at": "q = (0, 0, 1/7)", "equivalent_wavevectors": 2, "frequency_cm-1": 13, "speed_km_per_s": 2.0, "lifetime_ps": 19, "percent_of_heat": 2.6}, {"branch": 2, "at": "q = (0, 0, 1/7)", "equivalent_wavevectors": 2, "frequency_cm-1": 14, "speed_km_per_s": 2.3, "lifetime_ps": 13, "percent_of_heat": 2.5}], "heat_capacity_weighted_anharmonic_linewidth_percent_of_frequency": 7.4, "cubic_forces_at_classical_thermal_displacements_percent_of_harmonic": 29, "four_phonon_percent_of_heat_carrying_phonons_scattering": 19, "tunnelling_percent_of_conductivity": 43}, "structure": {"cell": {"a": 8.819, "b": 12.697, "c": 8.625, "beta": 114.23}, "sites": [["Ba", "4e", 0.0001, 0.1648, 0.0088], ["Ba", "4e", 0.2321, 0.5696, 0.2016], ["Ba", "4e", 0.4396, 0.2053, 0.821], ["Sn", "4e", 0.3354, 0.5062, 0.8616], ["P", "4e", 0.1664, 0.1322, 0.433], ["P", "4e", 0.2574, 0.6972, 0.8749], ["P", "4e", 0.3407, 0.0314, 0.0806]], "relaxed_in": "r²SCAN+rVV10", "starting_structure": "a calculated one from the Materials Project"}, "ground_state": {"method": "r²SCAN+rVV10", "program": "dft", "energy_above_hull_meV_per_atom": 0, "magnetic_order": "none"}, "notes_on_the_results": {"notes": ["The direction of the lowest principal value lies 1° from a.", "The conductivity would be 16% higher without four-phonon scattering, and unchanged in the relaxation-time approximation.", "Our own correction for the longest sound waves, which phono3py's mesh samples poorly, gives 11% of the conductivity.", "The grains' walls are taken to scatter every phonon. The conductivity in grains includes 0.20 W/(m K) of tunnelling, which was calculated again with the walls' scattering added to the modes' widths. The values by axis within one grain include tunnelling.", "Tunnelling isn't calculated again for the mean values without four-phonon scattering and with one isotope of each element, but is held at 0.20 W/(m K).", "By the fitted force constants, the lowest optical mode at Γ is 37 cm⁻¹, moving the atoms mostly along c, with 97% of its kinetic energy on Ba (89% on Ba3); and the lowest mode of the waves that double the cell, at q = (0, 1/2, 0), is 25 cm⁻¹, moving the atoms mostly along c, with 73% of its kinetic energy on Ba (34% on Ba3 and 20% on Ba2), 15% on Sn and 12% on P. Under 40 cm⁻¹ the fit can be off by tens of cm⁻¹, and can hide a weak instability. A mode can be low because its atoms are heavy, so these shares needn't show which atom is held most loosely.", "At 600 K its phonons are strongly damped. Heat then also shifts their frequencies, which is left out, and can change the value by a third or more.", "A separate calculation of its harmonic spectrum, by frozen waves, found no imaginary mode at its own wavevectors.", "The remaining notes are on the crystal's structure and ground state.", "At its size, the gap in r²SCAN+rVV10 is typically 20 to 40% too narrow, by our tests, and can be under half the real one."]}, "run_times": {"this_property": ["Drawing of randomly displaced supercells: 3 s on 4 vCPUs (AMD EPYC).", "r²SCAN+rVV10 single point, 74 runs: from 14 s (112 atoms, 2 k-points) to 97 s (140 atoms, 2×2×2 k-mesh) on 16 vCPUs, summing to 43 min.", "r²SCAN DFPT permittivity and Born charges with their ground state (28 atoms, 32 k-points, further k-points of its own for the field's response): 4.8 min on 16 vCPUs (AMD EPYC).", "phono3py and FourPhonon, phonon Boltzmann transport with three-phonon scattering and randomly sampled four-phonon processes, after a fit of force constants to given forces (28 atoms, 175 three-phonon q-points): 10 min on 16 vCPUs (AMD EPYC).", "Together these used 16 vCPU-hours."]}}